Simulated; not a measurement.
{"formula": "Ga7AlO12", "space_group": "P-1", "property": "point defect", "of": {"defect": "F on O's site", "site": ["O", "2i", 0.4496, 0.2231, 0.4359]}, "method": {"name": "HSE06 supercell at one k-point, with the atoms held where r²SCAN left them after a search in PBEsol, and corrected for its size", "program": "VASP 6.6.1, with our DFT code for the band gap and the permittivities, and pydefect 0.10.1 for the correction", "known_error": "Twenty donors' levels were 0.13 eV from measured ones on average, but the eight deeper than 0.1 eV were 0.3 off and the worst 1.2."}, "notes": ["Only the nearest neighbours are listed, so longer bonds may be left out.", "The remaining notes are on the crystal's structure and ground state.", "The gap in r²SCAN is typically 20 to 30% too narrow, by our tests."], "caution": "Some of these results are doubtful; see the notes after them.", "values": {"host_band_gap_eV": 4.38, "stable_charges": [1, 0], "transition_levels": [{"charges": "+1/0", "above_valence_band_eV": 4.34, "below_conduction_band_eV": 0.04, "kind": "shallow donor"}]}, "structure": {"cell": {"a": 7.48, "b": 7.593, "c": 8.363, "alpha": 72.73, "beta": 75.3, "gamma": 67.4}, "sites": [["Ga", "2i", 0.0273, 0.291, 0.2881], ["Ga", "2i", 0.0935, 0.0899, 0.7048], ["Ga", "2i", 0.1635, 0.6586, 0.0444], ["Ga", "2i", 0.2259, 0.4576, 0.4614], ["Ga", "2i", 0.2768, 0.0415, 0.0368], ["Ga", "2i", 0.3427, 0.8434, 0.4545], ["Ga", "2i", 0.4102, 0.4113, 0.7969], ["Al", "2i", 0.4709, 0.21, 0.2102], ["O", "2i", 0.0376, 0.3103, 0.5267], ["O", "2i", 0.0516, 0.276, 0.0557], ["O", "2i", 0.1235, 0.8831, 0.618], ["O", "2i", 0.1249, 0.8677, 0.1315], ["O", "2i", 0.197, 0.4721, 0.6954], ["O", "2i", 0.2207, 0.4358, 0.2195], ["O", "2i", 0.2924, 0.0622, 0.2753], ["O", "2i", 0.3099, 0.0189, 0.8047], ["O", "2i", 0.3752, 0.6338, 0.3697], ["O", "2i", 0.3802, 0.6229, 0.878], ["O", "2i", 0.4496, 0.2231, 0.4359], ["O", "2i", 0.4619, 0.1936, 0.9779]], "relaxed_in": "r²SCAN", "starting_structure": "an ordered model of a disordered alloy, made by putting other elements into a structure from the Materials Project or the Crystallography Open Database and relaxing it with the learned potential PET-OMat"}, "ground_state": {"method": "r²SCAN", "program": "our DFT code", "energy_above_hull_meV_per_atom": 2, "magnetic_order": "none"}, "notes_on_the_results": {"notes": ["Charges from +1 to −1 were calculated, in a supercell of 120 atoms whose images lie 9.7 Å apart. There, at one mean-value k-point, away from Γ, VASP relaxed eleven defect structures with PBEsol, and then, with r²SCAN, the best at each charge that the defect held. A relaxation stops, often at its first step in the second functional, once it is predicted to gain under 4 meV more in the first or 8 meV in the second, and that gain is counted. One that runs out of steps may have up to 50 meV left. The size correction (after Kumagai and Oba) uses a static permittivity of 9.6 to 12.1 by axis. Of three sites it is on the one that is lowest at a charge of +1, by 0.02 and 0.27 eV in PBEsol. Its other charges were started only there, and on another site its levels may differ. Of the twelve sites that O has, only three were calculated.", "VASP then ran HSE06 on two of the defect's structures and on the perfect cell, with the atoms held. Those are the states that were stable in r²SCAN or might become so, and the hybrid hasn't tested any other charge. The valence-band top is the perfect cell's highest level, moved by r²SCAN's step from its k-point to the true top, and the gap of 4.4 eV is HSE06's by our DFT code.", "As the Fermi level rises through the gap, the defect's charge goes from +1 to 0. (+1/0) is shallow: no deeper state of its electron was found, and a hydrogen-like model with a calculated band mass of 0.28 free-electron masses binds it by roughly 0.035 eV. No negative state was found to be stable in the gap.", "Counting from the valence-band top, the study from r²SCAN's energies, in the same gap, has (+1/0) shallow, about 0.035 eV from the conduction-band bottom by a hydrogen-like model.", "At a charge of +1, it has 2 Ga at 1.96 to 2.19 Å and 1 Al at 2.03 Å, where O had 2 Ga at 1.83 to 1.94 Å and 1 Al at 1.88 Å.", "In HSE06 some of the charge is in a band at a charge of 0, so that state is left out.", "At a charge of −1 the extra electrons spread widely from each of the search's usual starting structures that settled in PBEsol, whose conduction band lies too low. So four distorted starting structures were relaxed again at a k-point where that band lies 1.10 eV higher. The lowest structure that kept those electrons localised was relaxed in r²SCAN at the usual k-point, and kept them there too.", "These further numbers aren't settled. A state at a charge of 0 isn't counted, since some of the charge is in a band. If it is counted, then by HSE06's own states, at +1 and 0, (+1/0) lies 0.33 eV inside the conduction band. The energy of so spread an electron depends on the cell. At its one k-point, the perfect crystal's lowest empty level lies 0.62 eV above the conduction-band bottom, and the electron gains up to 0.11 eV by exchange with itself.", "A shallow level's depth isn't the hybrid's own, since the model takes its mass and permittivity from the study in r²SCAN. HSE06 often makes so wide a gap too narrow, by a few tenths of an eV or, in the widest, by over 2 eV, so levels may lie further from one edge or both than is given, and one just inside the true gap may be missed."]}, "run_times": {"this_property": ["Our DFT code, r²SCAN single point (40 atoms, 3×3×3 k-mesh): 16 s on 4 vCPUs (AMD EPYC 9R45).", "Our DFT code, HSE06 single point with band energies (40 atoms, 18 k-points, bands at 1 k-point): 4.1 min on 16 vCPUs (AMD EPYC).", "Our DFT code, r²SCAN single point with band energies (40 atoms, 48 k-points, bands at 4 k-points): 19 s on 16 vCPUs (AMD EPYC).", "Our DFT code, r²SCAN DFPT Γ-point phonons, permittivity and Born charges with their ground state (40 atoms, 3×3×3 k-mesh, further k-points of its own for the field's response): 4.3 min on 16 vCPUs (AMD EPYC).", "pydefect, finite-size charge corrections, 12 runs: 2 to 3 s each on 4 vCPUs, summing to 26 s.", "Its runs, timed or not, include those on the perfect crystal, and the semilocal search for the defect's structures."]}}